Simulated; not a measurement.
{"formula": "ZnSiN2", "space_group": "Pna2_1", "property": "barrier to an ion's migration", "of": {"ion": "Zn", "charge": 2, "mechanism": "interstitial", "path": "the easiest"}, "method": {"name": "HSE06 in a supercell, on paths from nudged elastic bands in the learned potential PET-MAD", "program": "The DFT code, with UPET 0.3.1 and ASE 3.30 for the paths", "known_error": "In our tests on 21 barriers of charged defects in insulators, nearly all of them vacancies, HSE06 missed the measured one by 0.16 eV on average and was too low in 17, where r²SCAN missed by 0.13 eV."}, "notes": ["The barrier is the least energy, above the lowest form of one isolated interstitial, at which the hops that were found join into an endless path. The energy to make the interstitial, its binding to other defects, and zero-point motion are left out.", "The supercell has 64 atoms and repeats every 9.6 Å, with the crystal's lattice held. The interstitial is made by adding Zn²⁺, against a uniform background charge, so no polaron goes with it. The lattice is r²SCAN's, and HSE06's own could give another barrier. The potential has no notion of charge, so its own energies may be those of another charge.", "The potential's own values, the hops' lengths and the size corrections come from structures that the learned potential PET-MAD relaxed and DFT didn't. The potential was trained on r²SCAN, and has no notion of charge.", "Each energy has its own size correction, for the strain between the defect and its periodic copies, which the potential finds in a cell of 256 atoms.", "HSE06 samples the supercell's whole zone with one special k-point.", "Fixed settings of the search for hops, unless a run says otherwise: BFGS relaxes the defect's forms to 0.015 eV/Å or for 150 steps, whichever comes first. A band starts with 5 to 9 images between its ends, and has springs of 1 eV/Å² and the improved tangent. FIRE moves it to 0.3 eV/Å or for 25 steps, and then, with its top image climbing and looser limits for the others, to 0.04 eV/Å or for 80 steps. A band that passes a resting place is split there. A top image that hasn't settled is then moved on its own, by BFGS. A hop is given up if its ends relax to other places, if over 0.12 eV/Å is left on its top image, or if an atom jumps over 2.2 Å between images. In a larger cell BFGS relaxes each form and saddle to 0.01 eV/Å or for 110 steps, with a saddle kept from moving along its band. Any band still running 120 minutes into the search is stopped, and so is any relaxation at 180 minutes.", "Fixed settings of DFT's correction of a hop: it takes up to 10 quasi-Newton steps, which start from the potential's force constants and move no atom over 0.2 Å. They end once the next is predicted to change the energy by under 0.02 eV, or 0.06 after the last that is allowed, and that change is added. A saddle whose first forces reach 0.15 eV/Å (rms) is also tested by a step off it, if any step is left. HSE06 takes its own such steps after the semilocal functional's, from that one's geometry and force constants wherever it has settled the cell.", "The remaining notes are on the crystal's structure and ground state.", "The gap in r²SCAN is typically 20 to 30% too narrow, by our tests."], "caution": "Some of these results are doubtful; see the notes after them.", "structure": {"cell": {"a": 5.235, "b": 6.254, "c": 5.022}, "sites": [["Zn", "4a", 0.0836, 0.1245, 0], ["Si", "4a", 0.0727, 0.6251, 0.001], ["N", "4a", 0.0555, 0.5988, 0.3469], ["N", "4a", 0.1077, 0.1519, 0.4055]], "relaxed_in": "r²SCAN", "starting_structure": "a calculated one from the Materials Project"}, "values": {"barrier_eV": 0.28, "path_crosses_the_crystal": "along ⟨011⟩, or along a like direction in a separate row", "hops_calculated_in_DFT": [{"between": "form A and form C", "atoms_move_by_Å": [0.95, 0.77], "saddle_above_the_lowest_form_eV": 0.19}, {"between": "form A and form C", "atoms_move_by_Å": [1.67, 1.45], "saddle_above_the_lowest_form_eV": 0.28}], "energy_above_the_lowest_form_eV": {"form A": 0.0, "form C": 0.18, "form B": 0.22}, "neighbours_of_the_ion_that_moves_farthest": {"at_the_limiting_saddle": "3 N at 1.86 to 2.03 Å and 2 Si at 2.36 to 2.72 Å", "nearest_other_atom_there": "Zn at 2.28 Å", "nearest_N_there_had_they_not_moved": "1.72 to 2.01 Å"}, "size_correction_in_the_barrier_eV": -0.01, "by_the_learned_potential_alone": {"barrier_eV": 0.26, "energies_along_the_limiting_hop_without_size_correction_eV": [0.0, 0.17, 0.2, 0.27, 0.23, 0.18, 0.12], "limiting_hop_bows_by_Å": 0.3}}, "ground_state": {"method": "r²SCAN", "program": "dft", "energy_above_hull_meV_per_atom": 0, "magnetic_order": "none"}, "notes_on_the_results": {"notes": ["As the potential relaxes it, without DFT, the interstitial can rest in several forms. Form A is at (0.34, 0.37, 0.17), with 4 N at 1.94 to 2.26 Å, 1 more N at 2.34 Å and 3 Si at 2.42 to 2.76 Å. Form B, which is 0.13 eV higher, is a pair of Zn atoms 2.26 Å apart, in place of one on a site of Zn. Form C, which is 0.15 eV higher, is a pair of Zn atoms 2.25 Å apart, in place of one on a site of Zn.", "For comparison, r²SCAN by the DFT code puts the limiting saddle 0.16 eV above the same form of the interstitial, with the same correction for the cell's size, where HSE06 has 0.28.", "On the interstitial as r²SCAN had relaxed it, HSE06 found forces of 0.08 eV/Å (rms), so small that the gain from relaxing was only estimated. On the saddle as r²SCAN had relaxed it, HSE06 found forces of 0.08 eV/Å (rms), and took 1 step, which moved atoms by up to 0.12 Å.", "HSE06's barrier was sought only for the easiest path. In the semilocal functional, the easiest path takes 0.19 eV, and joining hops into one network in all three directions takes 0.25 eV, by a calculation that rests partly on structures which only the potential relaxed.", "In the supercell the potential has 0.27 eV for the saddle that limits its own easiest path, and on the same structures, with no atom moved, a second potential, PET-OMat, has 0.13 eV.", "The search follows a limited number of forms and hops, and can miss a lower path. Of 18 candidate hops, 14 were followed to a saddle, and 6 of those proved to be several hops in a row."]}, "run_times": {"this_property": ["HSE06 single point, 7 runs: from 12 s (16 atoms, 3×3×3 k-mesh) to 59 s (65 atoms, 1 k-point, charged cell) on 16 vCPUs, summing to 3.9 min.", "r²SCAN single point, 11 runs: from 4 s (16 atoms, 3×3×3 k-mesh) to 8 s (65 atoms, 1 k-point, charged cell) on 4 vCPUs (AMD EPYC), summing to 80 s.", "The learned potential PET-MAD, relaxations and nudged elastic bands for an interstitial's hops (65 atoms, at least 14 paths, minima and saddles relaxed again with 257 atoms): 20 min on 16 vCPUs (AMD EPYC).", "The learned potential PET-MAD, finite-difference Hessian to precondition DFT's steps, 5 runs (65 atoms): 47 to 51 s each on 4 vCPUs (AMD EPYC), summing to 4.1 min.", "Together these used 6.8 vCPU-hours."]}}